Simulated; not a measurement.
{"formula": "BaGe4O9", "space_group": "P321", "property": "barrier to an ion's migration", "of": {"ion": "Ba", "charge": 2, "mechanism": "interstitial", "path": "the easiest that leads in all three directions"}, "method": {"name": "r²SCAN in a supercell, on paths from nudged elastic bands in the learned potential PET-MAD", "program": "The DFT code, with UPET 0.3.1 and ASE 3.30 for the paths", "known_error": "For insulators' own interstitials we have compared only four barriers with measurements, and plain r²SCAN was 0.2 to 0.4 eV too low for F in three fluorites, and 0.06 for Ag in AgBr; the highest of those barriers is about 1.0 eV."}, "notes": ["The barrier is the least energy, above the lowest form of one isolated interstitial, at which the hops that were found join into one network in three directions. The energy to make the interstitial, its binding to other defects, and zero-point motion are left out.", "The supercell has 84 atoms and repeats every 9.5 Å, with the crystal's lattice held. The interstitial is made by adding Ba²⁺, against a uniform background charge, so no polaron goes with it.", "The potential's own figures and the hops' lengths come from structures that the learned potential PET-MAD relaxed and DFT didn't. The potential was trained on r²SCAN, and has no notion of charge.", "Within one search, any second potential only recalculates the energies, with no atom moved, and its figures aren't given here.", "The search follows a limited number of forms and hops, and can miss a lower path.", "Fixed settings of the search for hops, unless a run says otherwise: BFGS relaxes the defect's forms to 0.015 eV/Å or for 150 steps, whichever comes first. Each hop is first relaxed halfway along, in up to 5 of the roomiest ways past the atoms in between. Only hops that may bear on a barrier, and a few more, get a band, by one of those ways. Another way gets one only if its middle lies below that band's top, so a lower way can be missed. A band starts with 5 to 9 images between its ends, and has springs of 1 eV/Å² and the improved tangent. FIRE moves it to 0.3 eV/Å or for 25 steps, and then, with its top image climbing and looser limits for the others, to 0.04 eV/Å or for 80 steps. A band that passes a resting place is split there. A top image that hasn't settled is then moved on its own, by BFGS. A hop is given up if its ends relax to other places, if over 0.12 eV/Å is left on its top image, or if an atom jumps over 2.2 Å between images. In a larger cell BFGS relaxes each form and saddle to 0.01 eV/Å or for 110 steps, with a saddle kept from moving along its unstable mode, or along its band if none is found. It counts as lost there if its fastest atom's distance to one of its 4 nearest neighbours changes by over 0.3 Å. Any band still running 120 minutes into the search is stopped, and so is any relaxation at 180 minutes.", "Fixed settings of the denser bands in PET-MAD: up to 12 hops that still have no saddle, and may decide the easiest path or the barrier that was asked for, get such bands from two starts, and keep the lower. Those have 7 to 35 images between their ends, whatever number the run has set, and springs of 5 eV/Å². FIRE moves them whole for up to 250 steps, and only then do their top images climb, by BFGS. They are given up 220 minutes into the search, and in this potential the search's other two limits on time are 180 minutes longer than usual.", "Fixed settings of DFT's correction of a hop: it takes up to 10 quasi-Newton steps, which start from the potential's force constants and move no atom over 0.2 Å. They end once the next is predicted to change the energy by under 0.02 eV, or 0.06 after the last that is allowed, and that change is added. A saddle whose first forces reach 0.15 eV/Å (rms) is also tested by a step off it, if any step is left.", "The remaining notes are on the crystal's structure and ground state.", "The gap in r²SCAN is typically 20 to 30% too narrow, by our tests."], "caution": "Some of these results are doubtful; see the notes after them.", "structure": {"cell": {"a": 11.649, "c": 4.755}, "sites": [["Ba", "3e", 0.332, 0, 0], ["Ge", "1a", 0, 0, 0], ["Ge", "2d", "1/3", "2/3", 0.1011], ["Ge", "3f", 0.821, 0, 0.5], ["Ge", "6g", 0.1498, 0.6625, 0.5916], ["O", "3f", 0.5179, 0, 0.5], ["O", "6g", 0.0636, 0.1518, 0.2352], ["O", "6g", 0.1115, 0.7868, 0.6916], ["O", "6g", 0.182, 0.5885, 0.8752], ["O", "6g", 0.2502, 0.5137, 0.3256]], "relaxed_in": "r²SCAN", "starting_structure": "a calculated one from the Materials Project"}, "values": {"barrier_in_all_three_directions_eV": 3.31, "hops_calculated_in_DFT": [{"between": "form A and form B", "length_Å": 4.55, "direction": "in the bc plane", "saddle_above_the_lowest_form_eV": 3.31}, {"between": "form A and form B", "atoms_move_in_step": false, "atoms_move_by_Å": [3.77, 2.38], "saddle_above_the_lowest_form_eV": 3.31}, {"between": "form A and form A", "atoms_move_by_Å": [3.94, 3.77], "saddle_above_the_lowest_form_eV": 3.54}], "energy_above_the_lowest_form_eV": {"form A": 0.0, "form B": 0.78}, "neighbours_of_the_moving_ion": {"at_the_limiting_saddle": "5 O at 2.40 to 2.76 Å and 4 Ge at 2.95 to 3.34 Å", "nearest_other_atom_there": "O at 3.04 Å", "nearest_O_there_had_they_not_moved": "1.94 to 3.19 Å"}, "by_the_learned_potential_alone": {"barrier_in_all_three_directions_without_size_correction_eV": null, "energies_along_the_limiting_hop_without_size_correction_eV": [0.0, 0.63, 1.91, 2.85, 3.31, 2.73, 1.79, 0.9, 0.68, 0.78, 0.85, 0.75, 0.68], "limiting_hop_bows_by_Å": 1.3}}, "ground_state": {"method": "r²SCAN", "program": "dft", "energy_above_hull_meV_per_atom": 0, "magnetic_order": "none"}, "notes_on_the_results": {"notes": ["As the potential relaxes it in this supercell, without DFT, the interstitial can rest in several forms. Form A is at (0.00, 0.66, 0.00), with 8 O at 2.47 to 2.87 Å and 6 Ge at 3.03 to 3.40 Å. Form B, which is 0.68 eV higher, is at (0.00, 0.32, 0.50), with 7 O at 2.53 to 2.73 Å, 2 more O at 3.19 Å, 6 Ge at 3.36 to 3.59 Å and 2 Ba at 3.12 Å.", "The path also needs 1 other kind of hop, with a lower saddle, which this calculation left to the potential.", "The barrier isn't corrected for the strain between the defect and its periodic copies, which is often worth 0.1 eV. The potential's correction, from a cell of 252 atoms (15.0 Å), wasn't applied, since not every form and saddle could be followed into that cell. By a sum over point charges, the charge's interaction with its copies makes the barrier too high by about 0.4 eV divided by the static permittivity, which wasn't calculated.", "In the potential, and before any correction for the cell's size, the limiting hop has a resting place on the way, 2.63 eV below the saddle.", "On the potential's interstitial and saddle, r²SCAN found forces of 0.10 eV/Å (rms). Relaxing them in r²SCAN moved atoms by up to 0.06 Å. That took 1 step for the interstitial and 1 step for the saddle.", "Of 10 candidate hops, the potential has a finished band for 9. The search dropped 1 of the 10 beforehand, for lying over about 5 eV halfway or for sliding to another resting place. With no correction for the cell's size, it has the limiting hop's top at 3.31 eV. The lowest hops that this calculation left to the potential are one from form B to form B, in which 2 atoms move together, by 2.38 and 2.38 Å, with its top at 0.85 eV; one from form A to form B, in which 2 atoms move together, by 3.94 and 2.38 Å, at 1.89 eV; one from form A to form B, of 4.56 Å, at 1.89 eV.", "The easiest path, which crosses the crystal along c, takes 0.92 eV, by a calculation that rests partly on structures which only the potential relaxed.", "The potential's own barrier has no value, since the interstitial's forms shift against each other by 0.95 eV between supercells of 84 and 252 atoms. Taken as they stand, its energies give 3.31 eV in this supercell. The potential's own barrier is rough, as any over 3 eV is, since a potential learns few cells that are so squeezed."]}, "run_times": {"this_property": ["The learned potential PET-MAD, relaxations and nudged elastic bands for an interstitial's hops, then single points of the smaller cell in PET-OMat (85 atoms, at least 9 paths, minima and saddles relaxed again with 253 atoms): 52 min on 16 vCPUs (AMD EPYC).", "The learned potential PET-MAD, finite-difference Hessian to precondition DFT's steps, 5 runs (85 atoms): 87 to 96 s each on 4 vCPUs (AMD EPYC), summing to 7.6 min.", "r²SCAN single point, 10 runs (85 atoms, 1 k-point, charged cell): 17 to 30 s each on 4 vCPUs (AMD EPYC), summing to 4.0 min.", "Together these used 15 vCPU-hours."]}}